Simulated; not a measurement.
{"formula": "CeC2", "space_group": "I4/mmm", "property": "magnetic ordering temperature, exchange couplings and magnons", "method": {"name": "r²SCAN linear response, with a classical Monte Carlo", "program": "The DFT code and UppASD 6.0.2"}, "notes": ["The spins are turned slightly, with all the electrons free to relax, and the energy is mapped on E = −Σ J e·e over pairs of unit vectors, so a positive J favours parallel spins.", "The response is on a k-mesh of 1,000 points, with 72 empty bands and a smearing of 0.1 eV.", "The Curie–Weiss temperature is much rougher than an ordering temperature, and can have the wrong sign where couplings compete.", "The remaining notes are on the crystal's structure and ground state.", "r²SCAN leaves the 4f electron of trivalent Ce at the Fermi level, which can make an insulator a metal. A partly filled 4f shell has several states in r²SCAN, and a calculation can end in one that is up to 0.1 eV per atom above the lowest.", "r²SCAN can give a metal moments that are too large, or that the real one lacks, and can choose the wrong order."], "caution": "Some of these results are doubtful; see the notes after them.", "structure": {"cell": {"a": 3.812, "c": 6.394}, "sites": [["Ce", "2a", 0, 0, 0], ["C", "4e", 0, 0, 0.3984]], "relaxed_in": "r²SCAN", "starting_structure": "a measured one from the Crystallography Open Database"}, "values": {"neel_temperature_K": null}, "measured": ["The measured magnetic order is antiferromagnetic, in a body-centred pattern of the first kind, by neutron diffraction, at low temperature (Atoji, The Journal of Chemical Physics, 1967).", "The measured Néel temperature is 33 K, by neutron diffraction (Atoji, The Journal of Chemical Physics, 1967).", "Another published value of the Néel temperature is 30 K (quoted by Liu et al., arXiv:2310.09904, 2023).", "A real order can be non-collinear, or repeat over a longer distance than any of the few arrangements that are calculated."], "ground_state": {"method": "r²SCAN", "program": "dft", "energy_above_hull_meV_per_atom": 0, "magnetic_order": "antiferromagnetic"}, "notes_on_the_results": {"notes": ["Because of the f moments of Ce, none of the figures below is given as a value.", "In this calculation it is a metal. Its spins are Ce 0.89 μB, with what they induce around them. Spin–orbit coupling is left out, and the functional describes the f moments of Ce badly, so what follows may be far from the truth.", "The chief couplings in meV, each with the first atom's number of such neighbours and how their spins lie: Ce–Ce +2.07 (4 at 3.81 Å, parallel), −0.39 (8 at 4.18 Å, opposed), +2.99 (4 at 5.39 Å, parallel), +0.29 (2 at 6.39 Å, parallel), −0.19 (16 at 6.82 Å, opposed), −0.63 (8 at 8.70 Å, opposed).", "All of one atom's couplings add up to: Ce +32.0 meV. In such a sum each counts as positive where it favours this order. The model fades them out between 7 and 14 Å, and each sum is of the faded ones, though the chief couplings are given whole. In the model, parallel spins lie 10 meV per spin above this order, with the structure held.", "In the model this order is stable against every small turn, so no spiral, canting or other order lies lower.", "In a classical Monte Carlo (UppASD) it orders at 107 K, against 124 K in mean field. Moments this small change their size as they turn, which the model leaves out, so the temperatures may be wrong by a factor of two or more. The Curie–Weiss temperature is +44 K.", "Magnons, by UppASD's linear spin-wave theory without anisotropy: their band is 99 meV wide, and long waves travel at 24 km/s in the fastest direction and 12 in the slowest. The higher magnons would be broadened by the electrons' spin flips."]}, "run_times": {"this_property": ["r²SCAN single point (6 atoms, 150 k-points, spin-polarised, light settings): 17 s on 4 vCPUs (AMD EPYC).", "r²SCAN single point with exchange couplings (6 atoms, 1,000 k-points, spin-polarised): 4.5 min on 16 vCPUs (AMD EPYC).", "UppASD, classical Heisenberg Monte Carlo temperature scan with the model's ground state and spin waves (2 spins and 272 couplings per cell, supercells of some thousands of spins): 20 s on 16 vCPUs (Intel Xeon).", "Together these used 79 vCPU-minutes."]}}